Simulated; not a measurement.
{"film": "amorphous In–Ga–Zn oxide (In:Ga:Zn = 1:2:1)", "defect": "one added H", "series": "Added H atoms in amorphous In–Ga–Zn oxide (In:Ga:Zn = 1:2:1), from site to site", "method": "Plane-wave PAW DFT in our DFT code, at the one k-point (¼, ¼, ¼) and at the film's own fixed lattice. r²SCAN found the structures, with the middle of a smooth cutoff at 330 eV in the searches and then at 540 eV. HSE06, DD-PBE0 and HISS are single points at those structures, at 510 eV. DD-PBE0 has 1/ε∞ = 0.287 of exact exchange, by the film's calculated ε∞, and HISS is a double range-separated hybrid. An even number of electrons was relaxed without spin, and then tested for a lower magnetic state in r²SCAN, but in the hybrids only at saddles with a narrow gap. \"HSE06, relaxed\" is no single point, but has each structure converged again in HSE06. At each charge DFT relaxed starting structures about the site, and for a full shell that stayed there a learned potential proposed more. The lowest form at the site was taken, which needn't be the lowest in the cell. Where hops were searched, it then settled, step by step, into any lower minimum that it reaches with its electrons kept, either over less than 0.2 eV or, if that minimum is no hop away, by a way no higher than its lowest hop. Values are for the settled form unless they say otherwise. H was searched throughout one sphere, of radius 3.5 Å about an O, so its forms lie at different places. At +1 it's a hydroxyl. At −1 it was searched as H⁻ on metal, and separately as a hydroxyl beside two electrons that metals trap within 4.2 Å of the H, and a level takes the lower of those in each method unless it says otherwise. That second search mostly began by drawing two metals together as the O between them made way. It had no learned potential, hops or settling, so how fast its form arises is unknown, and charge 0 wasn't started from it. A formation energy has the Fermi level at the conduction edge, counts O from ½O₂ and H from ½H₂ at rest, and has Kumagai and Oba's correction for a charge's images. A level (q/q′) is the Fermi level at which those charges tie. Levels are counted from the same method's conduction edge in the perfect cell, with its atoms at rest, so a negative one is in the gap and a positive one in the band. That edge is at Γ, from a 2×2×2 mesh. Electrons that spread over more than a quarter of the atoms are the band's, and give no value. Atoms' shares and charges, lengths and harmonic wavenumbers are r²SCAN's. A free energy adds the ideal gas and three modes for each atom that comes or goes, and no other change in the film's vibrations or edges. To see whether the glass itself had relaxed, each full shell's form was undone, with any missing O put back in the best of up to 25 holes. A form one hop away wasn't, and may include such a gain. It's the end of one of the lowest few hops, and others may end lower. In, Ga and Zn count as bonded to O within 2.65, 2.35 and 2.5 Å, and to H within 2.45, 2.2 and 2.25. A bond to O is broken or made if it passes that by 0.15 Å on both sides. Coordinates are in Å from the O, the vacant site, the H or the middle of two H.", "film's_making": "The film is modelled by 8 cubic, periodic and stoichiometric cells of 171 atoms, with no surface and no hydrogen of their own. A learned potential cooled each from a melt, at 10 K/ps from 1,900 to 700 K, at no pressure. r²SCAN relaxed the cells to zero pressure, though a cube keeps a shear stress of about 1 GPa, and aged them: it put a vacancy (neutral, and +2) or a proton at each O, or a hydride beside each metal atom, relaxed, undid that and relaxed again, and kept any form that was over 0.04 eV lower with no O–O or metal–metal bond. A wider search can still find lower ones. A sputtered or ALD film isn't made so, and its structure may differ.", "known_errors": "At 34 sites r²SCAN's search was repeated with twice the effort and another seed. Of their 60 forms, 49 kept their energy within 0.05 eV. Seven came out lower, by up to 0.4 eV (about 30% of r²SCAN's gap), and four higher, by up to 0.75. Forms in five compositions were relaxed again in cells eight times as large, in r²SCAN at the lower cutoff and with no new search. Some bare vacancies then gave their electrons to the band, and fell by 0.4 to 1.5 eV (30% of r²SCAN's gap or more), so the small cell can hold forms that a film wouldn't. They were all three neutral ones whose filled level lay within 0.3 eV of the conduction edge, three of 13 from there to 0.7, and seven of nine at +1 within 0.6, but none of 13 deeper forms. With electrons kept at the defect, 39 levels moved by 0.05 eV (root mean square; 4% of that gap), and 81 formation energies by 0.06, but 20 others, in which more than five atoms move over 0.5 Å, by 0.18 (15%). At the same structures, 16 r²SCAN levels differed in VASP by 0.04 eV, and 40 formation energies by 0.07 (root mean squares; 3 and 5% of the gap). From each method's conduction edge, 29 levels lay on average 0.57 eV higher in r²SCAN than in the RPA with G₀W₀'s edge, and 0.40 higher in HSE06 (19 and 14% of G₀W₀'s gap). DD-PBE0's and HISS's differed from the RPA's by 2 and 5% of it (root mean squares), though their gaps are 17% wider. Those tests were made before the hydroxyl was searched at −1. With about twice the starts its energy stayed within 0.05 eV at 17 of 24 sites, fell at six, by up to 0.3 eV (about 25% of r²SCAN's gap), and rose at one, by 0.4. A site then also starts from the whole cell's other minima, which lowered about one in eight, by a median of 0.3 eV and up to 1.2. Others may be missed by as much. In cells eight times as large, 20 forms with two electrons trapped beside one H were relaxed again too. Five of the nine whose filled level lay over r²SCAN's conduction edge or within 0.3 eV of it gave them to the band, but none of 11 deeper ones. With their electrons kept, their levels moved by 0.05 eV (root mean square; 3% of r²SCAN's gap). With the hydroxyl, 13 r²SCAN levels differed in VASP by 0.02 eV (2% of the gap), and 11 lay on average 0.57 eV over the RPA's, HSE06's 0.36 over, DD-PBE0's 0.04 under and HISS's 0.06 over (19, 12, 1 and 2% of G₀W₀'s gap). The correction for images puts its whole charge at the H, which by a model of two point charges lowers its level by about 0.02 eV.", "lab_check": "We found no measured thermodynamic level or formation energy of this defect in an amorphous film, so those and their trends with composition are unchecked. r²SCAN and HSE06 make H a shallow donor in crystalline ZnO, In₂O₃ and β-Ga₂O₃, as H or muonium is observed to be, while DD-PBE0 and HISS put its (+1/−1) level 0.3 eV under β-Ga₂O₃'s conduction edge. In dense amorphous InGaZnO₄ each method makes the lowest H⁺ stabler than the lowest H⁻ up to the conduction edge, in all eight cells, and in HSE06 no neutral atom was stable at any of 58 sites, as measured carriers and muons imply. A hydroxyl beside two trapped electrons, which was searched after that check, is stabler than the cell's lowest H⁺ at the edge in one of them in DD-PBE0 and HISS, and in none in r²SCAN or HSE06. With no bar set, H⁻'s filled level there (at the 50 or so sites where it stood out from the valence band) was on average 27% shallower in HSE06 than a measured state that grows with H but may be OH's, and 3 to 6% deeper in HISS and DD-PBE0. Five of hydrogen's harmonic wavenumbers in crystalline ZnO and In₂O₃ were 5.3% from measured ones in r²SCAN (root mean square, with the stretches' anharmonicity taken out), which just misses our bar of 5%. HSE06's gap of amorphous InGaZnO₄ is 21% under measured ones, and DD-PBE0's and HISS's are 8 to 9% over.", "cell": {"atoms": "In18 Ga36 Zn18 O99", "side_Å": 12.83, "film's_density_g/cm³": 5.66}, "site": "cell 3, site 118, an O that was chosen at random, apart from its cell's others", "cell's_gap_eV": {"r²SCAN": 1.67, "HSE06": 2.81, "DD-PBE0": 3.88, "HISS": 3.77, "HSE06, relaxed": 2.84}, "calculated_static_permittivity_in_the_correction": 12.2, "charges": [{"charge": "+1", "starting_structures": "59, of which 13 went to another place or bonding", "hydrogen_is": "a hydroxyl", "hydrogen": [{"nearest_O_Å": 0.987, "next_O_Å": 1.69, "between_those_O_Å": 2.59, "nearest_O's_metals": "Ga at 1.87 Å (4 O), Zn at 1.98 Å (4 O)", "Bader_charge_e": 0.61}], "from_the_chosen_site_Å": 2.74, "film's_change": {"furthest_move": "O by 0.48 Å", "bonds_broken": "1 In–O and 1 Ga–O"}, "atoms_within_3.5_Å_xyz": "H 0.00 0.00 0.00; O 0.24 -0.60 0.75; O 0.06 0.37 -1.64; Zn -1.57 -1.20 1.28; Ga 1.27 0.34 2.00; In 2.07 0.66 -1.11; O 1.61 1.68 0.76; O -1.86 2.01 -0.21; Ga -0.85 1.97 -1.75; In -0.80 -1.45 -2.22; O -2.25 -1.85 -0.56; O 2.35 -1.45 -1.28; Ga 1.60 -2.77 -0.28; O -2.57 0.22 2.08; O 0.01 -3.19 -1.30; O 0.15 0.50 3.46", "H's_wavenumbers_cm⁻¹": [3256, 1240, 809], "formation_energy_eV": {"r²SCAN": -0.31, "HSE06": -0.12, "DD-PBE0": 0.31, "HISS": 0.19, "HSE06, relaxed": -0.09}, "of_which_the_images'_correction_in_r²SCAN_eV": 0.11, "a_lower_form_one_hop_away": {"hop": "the proton moves to another O", "barrier_in_r²SCAN_eV": 0.55, "formation_energy_eV": {"r²SCAN": -0.49, "HSE06": -0.25, "DD-PBE0": 0.2, "HISS": 0.16, "HSE06, relaxed": -0.21}}, "to_add_for_a_free_energy_eV": {"for its H, against 0.05 bar of H₂": {"100 °C": 0.45}}}, {"charge": "0", "searched_without": "any start from the hydroxyl beside trapped electrons, which with one electron may be a form too, and the lowest", "starting_structures": "2, of which 1 gave electrons to the conduction band", "hydrogen_is": "unbonded H", "hydrogen": [{"nearest_O_Å": 2.097, "Bader_charge_e": -0.05}], "from_the_chosen_site_Å": 2.04, "film's_change": {"furthest_move": "O by 0.06 Å"}, "formation_energy_eV": {"r²SCAN": 2.25, "HSE06": 2.43, "DD-PBE0": 2.43, "HISS": 2.46, "HSE06, relaxed": 2.43}}, {"charge": "−1", "searched_as": "H⁻ on metal", "starting_structures": "45, of which 7 went to another place or bonding and 7 gave electrons to the conduction band", "hydrogen_is": "H on metal", "hydrogen": [{"nearest_O_Å": 2.438, "its_metals": "Zn at 1.68 Å (3 O), In at 1.98 Å (5 O)", "Bader_charge_e": -0.46}], "from_the_chosen_site_Å": 2.73, "film's_change": {"furthest_move": "O by 1.37 Å", "move_over_0.5_Å": "1 O and 1 Zn", "bonds_broken": "2 Zn–O", "bonds_made": "1 Ga–O and 1 Zn–O"}, "atoms_within_3.5_Å_xyz": "H 0.00 0.00 0.00; Zn 0.70 -0.29 1.50; In 0.98 -0.71 -1.57; O -0.86 -2.20 -0.60; In -2.35 -0.99 0.14; O 0.13 2.69 0.40; O 2.00 1.16 -1.50; O -0.48 0.85 2.60; O 2.62 -0.03 1.10; O -0.37 0.08 -2.96; Zn -1.50 2.24 1.31; O -2.87 1.00 0.65; Ga 1.04 2.68 -1.20; O 0.86 -2.10 2.14; O 1.95 -2.40 -0.69; In 0.40 -3.36 0.59", "H's_wavenumbers_cm⁻¹": [1399, 914, 789], "highest_filled_Kohn–Sham_level_with_over_8%_on_H,_where_near_or_over_the_valence_edge_eV": {"r²SCAN": -1.45, "HSE06": -2.5, "DD-PBE0": -3.54, "HISS": -3.37, "HSE06, relaxed": -2.55}, "formation_energy_eV": {"r²SCAN": 1.63, "HSE06": 1.54, "DD-PBE0": 1.1, "HISS": 1.26, "HSE06, relaxed": 1.49}, "of_which_the_images'_correction_in_r²SCAN_eV": 0.11, "to_add_for_a_free_energy_eV": {"for its H, against 0.05 bar of H₂": {"100 °C": 0.31}}}, {"charge": "−1", "searched_as": "a hydroxyl beside two trapped electrons", "starting_structures": "103, of which 11 went to another place or bonding, 37 gave electrons to the conduction band and 4 trapped their charge elsewhere in the film", "hydrogen_is": "a hydroxyl", "hydrogen": [{"nearest_O_Å": 0.99, "next_O_Å": 1.69, "between_those_O_Å": 2.68, "nearest_O's_metals": "Zn at 2.06 Å (4 O), In at 2.21 Å (5 O), In at 2.37 Å (5 O)", "Bader_charge_e": 0.6}], "trapped_electrons": {"of_the_highest_filled_level": "In with 4 O has 24% (and gains 0.65 e), In with 5 O has 15% (and gains 0.40 e)", "closest_of_those_metals": "In–In at 2.81 Å, against 3.56 in the perfect film"}, "from_the_chosen_site_Å": 1.76, "film's_change": {"furthest_move": "O by 1.14 Å", "move_over_0.5_Å": "1 O and 1 In", "bonds_broken": "2 In–O", "bonds_made": "1 Ga–O"}, "atoms_within_3.5_Å_xyz": "H 0.00 0.00 0.00; O -0.07 -0.98 -0.11; O 0.11 1.65 0.34; Zn 0.72 -1.40 1.73; Zn -1.54 1.28 1.35; Ga 1.09 1.84 -1.25; In 1.31 -1.50 -1.75; O 2.16 0.38 -1.54; O -0.49 -0.16 2.65; O -2.86 -0.01 0.70; In -2.18 -2.01 0.17; O 2.57 -1.01 1.11; O -0.26 -0.98 -3.02; O 0.25 2.01 -2.84", "H's_wavenumbers_cm⁻¹": [3208, 1119, 882], "trapped_electrons'_Kohn–Sham_level_eV": {"r²SCAN": -0.46, "HSE06": -1.08, "DD-PBE0": -2.02, "HISS": -1.62, "HSE06, relaxed": -1.18}, "formation_energy_eV": {"r²SCAN": 0.72, "HSE06": 0.45, "DD-PBE0": 0.02, "HISS": 0.18, "HSE06, relaxed": 0.41}, "of_which_the_images'_correction_in_r²SCAN_eV": 0.1, "to_add_for_a_free_energy_eV": {"for its H, against 0.05 bar of H₂": {"100 °C": 0.44}}, "relaxed_at_+1,_in_r²SCAN_at_the_lower_cutoff": {"over_the_form_given_at_+1_eV": 0.4, "film's_furthest_atom_from_its_first_place_Å": 0.82}}], "level_(+1/−1)_from_the_conduction_edge_eV": {"r²SCAN": 0.52, "HSE06": 0.28, "DD-PBE0": -0.15, "HISS": -0.01, "HSE06, relaxed": 0.25}, "that_level_with_each_form_at_−1_eV": {"searched as H⁻ on metal": {"r²SCAN": 0.97, "HSE06": 0.83, "DD-PBE0": 0.4, "HISS": 0.53, "HSE06, relaxed": 0.79}, "searched as a hydroxyl beside two trapped electrons": {"r²SCAN": 0.52, "HSE06": 0.28, "DD-PBE0": -0.15, "HISS": -0.01, "HSE06, relaxed": 0.25}}, "that_level_with_the_lower_forms_one_hop_away_eV": {"r²SCAN": 0.61, "HSE06": 0.35, "DD-PBE0": -0.09, "HISS": 0.01, "HSE06, relaxed": 0.31}, "stable_charge_at_the_conduction_edge,_before_any_hop": {"r²SCAN": "+1", "HSE06": "+1", "DD-PBE0": "−1", "HISS": "−1", "HSE06, relaxed": "+1"}, "those_methods_agree_on_it": false, "repeats": [{"method": "r²SCAN in VASP 6.6.1, with its usual PAW potentials (In_d, Ga_d, Zn, O and H), at 600 eV and at the same k-point and structures. Where a filled level lies within 0.5 eV of the conduction edge, the lower of a singlet and a triplet is taken. A charged cell's PBEsol start warns of BRMIX, as it begins from neutral atoms. The gases, the alignment, the gap and the edge are VASP's own, the last two from a run at Γ alone.", "cell's_gap_eV": 1.64, "formation_energy_by_charge,_with_the_first_form_at_−1_eV": {"+1": -0.27, "−1": 1.61}, "level_(+1/−1)_with_the_first_form_at_−1,_from_the_conduction_edge_eV": 0.94}], "notes": ["In HISS, the other charge is the stable one after that hop."], "note_on_the_runs": "A run of rough relaxations has up to four, with the time of all and the steps of the longest.", "run_times": ["rough r²SCAN relaxations of a search, in our DFT code, 32 runs (171 to 172 atoms): 50 to 510 s each on 8 vCPUs (AMD EPYC, Intel Xeon).", "relaxations with a learned potential, and not DFT, 2 runs (172 atoms): 7 to 8 s each on one shared H100.", "r²SCAN relaxation and single point, in our DFT code, 4 runs (172 atoms): 260 to 334 s each on 8 vCPUs (AMD EPYC, Intel Xeon).", "single points in HSE06, DD-PBE0, HISS, with the search for lower states, in our DFT code, 4 runs (171 to 172 atoms): 37 to 70 s each on one H200.", "HSE06 relaxation and single point, in our DFT code, 4 runs (171 to 172 atoms): 20 to 43 s each on one H200.", "r²SCAN force constants by finite differences, in our DFT code, 3 runs (172 atoms): 221 to 429 s each on 8 vCPUs (AMD EPYC).", "the molecule H₂ in each method, in our DFT code (2 atoms): 43 s on one H200.", "rough r²SCAN relaxations of a search, in our DFT code, 28 runs (171 to 172 atoms): 210 to 2,832 s each on 4 vCPUs (AMD EPYC, Intel Xeon).", "single points in HSE06, DD-PBE0, HISS, with the search for lower states, in our DFT code (172 atoms): 55 s on one H100.", "HSE06 relaxation and single point, in our DFT code (172 atoms): 24 s on one H100.", "r²SCAN relaxation and single point, in our DFT code (171 atoms): 15 s on one H200.", "single points in r²SCAN, HSE06, DD-PBE0, HISS, with the search for lower states, in our DFT code (171 atoms): 118 s on one H200.", "single points in HSE06, with the search for lower states, in our DFT code (171 atoms): 37 s on one H200."]}